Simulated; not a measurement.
{"step": "Ru(Me-amd)2(CO)2* → Ru(Me-amd)(CO)2* + Me-amd*", "covered_by": "Me-amd*, 3 in the cell, or 1.9 a nm²", "abbreviations": {"Me-amd": "N,N'-dimethylacetamidinate, C4H9N2"}, "face": "RuAl(100)", "about": "Part of a network of reactions for the thermal atomic layer deposition of RuAl on itself. The slab was cut from the crystal at rev-vdW-DF2's lattice (a = 2.993 Å), and is 8.8 Å thick, with its lowest 57% of atoms held and Al outermost. In rev-vdW-DF2 it had the lowest surface energy of 8 endings of 5 low-index faces that aren't polar, each in its smallest cell, at chemical potentials midway between those of the film's equilibria with its two neighbouring solids. In rev-vdW-DF2's tests of this slab with Cl, CO and an adatom, a finer k-mesh than the energies' moved an energy of adsorption by up to 0.02 eV (0.9%), a wider cell (where the site was the same) by 0.02 eV (0.9%), and more held layers by 0.02 eV (1.2%), where the percentages are of those energies' mean size.", "method": "Plane-wave PAW DFT in our DFT code. rev-vdW-DF2 made the structures and vibrations, from starts that learned potentials proposed, and r²SCAN+rVV10, optB88-vdW and RPBE are single points on those structures. optB88-vdW is close kin to rev-vdW-DF2, so their agreement shows little. RPBE has no dispersion, so it binds large fragments too weakly, to the slab and to each other. A star marks what is adsorbed. Energies are electronic, with no zero-point energy unless they say so. PET-MAD ran with D3 dispersion. The slab is Al72Ru54, with its lowest 72 atoms held, in a cell of 1.61 nm² by 30 Å, with a dipole correction. Its k-mesh is 2×2 shifted for structures and 3×3 for energies, which are extrapolated from a Gaussian smearing of 0.2 eV. Each energy had a search for lower electronic states. rev-vdW-DF2's also tested for a magnet, and the other methods have spin only where it found one. In a bond or a structure the slab's atoms are marked (s) and the layer's (l), and z is from the slab's highest atom under the layer alone. Atoms count as bonded within 1.22 times the sum of their covalent radii plus 0.1 Å, and hollows of different stacking aren't told apart. Wavenumbers are with the slab held still, so by the reduced mass the stretch of a bond to one of its atoms is too low, by up to about half where that atom is much the lighter. The layer is held still too, so the stretch of a heavy atom's bond to one of its light atoms can be several times too low. The layer's copies are spectators, and whatever the equation names is added to them. Every structure has that same count, which stay whole on the slab but are arranged anew, and its energy is taken against the layer alone, as its own search arranged it, which needn't be the lowest way. What is added can squeeze the spectators into the rest of a small cell, which can cost more than on a wide face at this coverage. Only a metal atom that is added, bare or in a complex, may bond to spectators, and not if one of its ligands is their like. Any other bond to one counts as another species, and so as another step. Whether such a layer would form, or last at a process's temperature, isn't tested here. Each reactant and product is at its lowest found, in a cell of its own with the whole layer. But Ru(Me-amd)2(CO)2* was sought by landing the free molecule, so a lower form may lie behind a barrier. A path may pass through such a form, and the values still count from the given one.", "the_layer_alone_in_rev-vdW-DF2": {"copies_by_their_bonds": {"N to 1 Al (×2)": 3}}, "search": "The learned potential PET-MAD began 64 scans, tried tops in 96 further arrangements of the spectators, and refined the lowest. A further search put DFT's top on the clean face among the spectators. DFT tried only the lowest few paths, and a lower one may exist. Moves between sites, of the spectators too, are taken to be faster than the step.", "known_errors": ["Against 15 barriers of small molecules on Ru, Rh, Ir and NiAl, derived from measurements (three are those of functionals that match molecular beams, one of them RPBE), the mean absolute error was 0.41 eV (46% of the mean size) in rev-vdW-DF2, 0.50 (55%) in r²SCAN+rVV10, 0.35 (39%) in optB88-vdW and 0.16 (18%) in RPBE. On average rev-vdW-DF2 put the 7 from the gas 0.56 eV (77%) too low, the 5 splittings on the surface 0.29 eV (31%) too low and the 3 recombinations 0.28 eV (22%) too high. In rev-vdW-DF2, 29 differences between them of over 0.2 eV (0.87 on average) were 58% off, and 86% had the right sign. So rev-vdW-DF2 missed our pass mark (0.2 eV and 25%, with differences under 50% off and 85% right in sign). RPBE met it. Trends between faces are barely tested. No measured case had a halogen, a precursor or a large ligand, or was on Mo or a silicide.", "In all 26 whole reactions that were checked against tabulated enthalpies (of metal halides, carbonyls and RuO₄), all four methods put the way from the gaseous precursor to the film too far uphill, by a mean 1.6 to 1.9 eV a molecule (47% to 57% of the mean size). Their spread doesn't show this error, and how it's shared among the steps is unknown.", "That check is of clean faces. Among spectators only two values were checked, water's binding among O on Ru and CO's barrier to burning among O on Rh (with 0.44 of a layer, against the measured 0.5), and the mean absolute error was 0.18 eV (20% of the mean size) in rev-vdW-DF2, 0.33 (37%) in r²SCAN+rVV10, 0.18 (21%) in optB88-vdW and 0.27 (30%) in RPBE. These are too few for a pass.", "A lower arrangement may exist. A fragment that is no step's reactant has seldom had such a start.", "Of 161 random states and tops on covered faces, a search twice as long from another seed found one lower by over 0.1 eV for 29 (18%), by 1.12 eV at most, and only a higher one for 25. It found one for 1 of the 2 that had none.", "In 14 random cases with no spin in the narrower cells, VASP's r²SCAN+rVV10 gave the saddles' heights over their two ends within 0.008 eV of this program's on average (1.0% of their mean size), and 0.04 eV at worst."], "outcome": "The top is a saddle that was converged on DFT's forces, with a negative curvature along its mode. DFT relaxations from its two sides gave the structures before and after it. Those could stop at 0.05 eV/Å, so either may be a shelf and no true minimum. It's the highest point of a path of several stages, not all of which DFT followed. The reactants are still whole on both sides of this saddle, so it only changes how they're bound. ", "top_above_the_reactants_eV": {"covered": {"r²SCAN+rVV10": 0.7, "optB88-vdW": 0.64, "RPBE": 0.36}, "clean": {"rev-vdW-DF2": 1.0, "r²SCAN+rVV10": 1.0, "optB88-vdW": 0.98, "RPBE": 0.79}}, "top_above_the_free_molecule_eV": {"covered": {"r²SCAN+rVV10": -1.32, "optB88-vdW": -1.73, "RPBE": 1.85, "signs": "differ, but only by RPBE's"}, "clean": {"rev-vdW-DF2": -1.19, "r²SCAN+rVV10": -1.24, "optB88-vdW": -1.45, "RPBE": 0.72}}, "rise_of_the_top_from_the_clean_face_eV": {"r²SCAN+rVV10": -0.08, "optB88-vdW": -0.28, "RPBE": 1.13, "signs": "differ, but only by RPBE's"}, "rates": {"about": "By transition-state theory, at kT/h over the highest in free energy of the top and the two sides, with no tunnelling, diffusion or count of equivalent paths. Where two fragments meet, a constant is per site, and is to be multiplied by both coverages. The adsorbate's atoms vibrate harmonically on a rigid slab, with imaginary modes and those under 50 cm⁻¹ raised to that, which understates the entropy of what is loosely bound. They leave out the layer's own vibrations and the entropy of its arrangements. The products apart have no energy here, so no rise to them is counted.", "°C": [200, 300, 400], "forward": {"rev-vdW-DF2_zero_point_change_to_the_top_eV": -0.02, "rev-vdW-DF2_prefactor_over_the_top_at_300_°C_per_s": "4.5e+12", "log10_rate_constant_per_s": {"rev-vdW-DF2": [5.9, 7.1, 7.9], "r²SCAN+rVV10": [5.4, 6.7, 7.6], "optB88-vdW": [6.0, 7.2, 8.0], "RPBE": [9.0, 9.7, 10.1], "range": [3.6, 3.0, 2.5], "range_without_RPBE": [0.6, 0.5, 0.4]}}, "from_the_gas": {"about": "Of an ideal gas that is trapped at every collision, and then either leaves or takes this step, on 15 sites a nm². It assumes a free way to where the path begins, which may be a ready hole in the layer, so the real chance may be orders of magnitude lower.", "collisions_per_site_and_s_at_10_Pa": [4500.0, 4100.0, 3700.0], "log10_chance_per_collision_if_the_way_in_is_free": {"rev-vdW-DF2": [0.0, 0.0, -0.6], "r²SCAN+rVV10": [0.0, 0.0, -0.4], "optB88-vdW": [0.0, 0.0, 0.0], "RPBE": [-29.7, -26.3, -23.8], "range": [29.7, 26.3, 23.8], "range_without_RPBE": [0.0, 0.0, 0.6]}}}, "in_rev-vdW-DF2": {"apart": {"Ru(Me-amd)2(CO)2*": "N to 1 Al; O to 1 Al (×2); C to 1 Al"}, "along_the_path": {"before": {"eV_against_the_top_on_the_structures_mesh": -0.42, "parting_Ru1–N6_Å": 2.11, "bonded": "N to 1 Al; O to 1 Al (×2); C to 1 Al"}, "top": {"eV_against_the_top_on_the_structures_mesh": 0.0, "parting_Ru1–N6_Å": 2.11, "bonded": "Ru to 1 Al; N to 1 Al; O to 1 Al (×2); C to 1 Al"}, "after": {"eV_against_the_top_on_the_structures_mesh": -0.16, "parting_Ru1–N6_Å": 2.18, "bonded": "Ru to 1 Al; N to 1 Al; C to 2 Al (×2); O to 1 Al (×2)"}}, "at_the_top": {"bonds_to_the_slab_Å": {"Ru1–Al(s)": [3.12], "N27–Al(s)": [2.02], "O33–Al(s)": [2.01], "C34–Al(s)": [2.06], "O35–Al(s)": [1.93]}, "own_bonds_Å": {"Ru1–N6": 2.11, "C2–N6": 1.44, "N6–C7": 1.34, "C7–C8": 1.51, "Ru1–N12": 2.35, "C7–N12": 1.32, "N12–C13": 1.44, "Ru1–N21": 2.11, "C17–N21": 1.45, "N21–C22": 1.3, "C22–C23": 1.5, "C22–N27": 1.39, "N27–C28": 1.46, "Ru1–C32": 1.8, "C32–O33": 1.22, "Ru1–C34": 1.91, "C34–O35": 1.29}, "bader_charge_e": -2.25, "bader_charges_e": {"Ru1": 1.0, "C2": 0.38, "N6": -1.1, "C7": 1.03, "C8": 0.01, "N12": -1.13, "C13": 0.37, "C17": 0.34, "N21": -1.13, "C22": 1.01, "C23": -0.01, "N27": -1.28, "C28": 0.32, "C32": 0.6, "O33": -1.33, "C34": -0.02, "O35": -1.31}, "work_function_eV": {"the_layer_alone": 2.26, "with_it": 2.37}, "wavenumbers_cm-1": "77i 42 52 66 74 82 85 88 93 101 109 115 124 139 143 145 151 161 186 202 224 240 247 249 250 263 287 313 328 335 344 350 397 422 472 490 496 521 540 544 573 575 595 637 661 780 814 941 972 992 1003 1023 1046 1068 1069 1081 1083 1107 1109 1119 1132 1138 1174 1245 1275 1339 1340 1373 1378 1385 1391 1398 1406 1415 1416 1421 1426 1427 1428 1434 1441 1446 1453 1473 1550 1599 1606 2692 2839 2843 2876 2902 2906 2915 2918 2939 2955 2973 2978 2995 2995 3003 3042 3043 3109", "to_the_nearest_spectators_Å": ["H26–N(l) 2.30", "C34–H(l) 2.51", "H15–C(l) 2.83"], "structure_Å": "Ru1 0.00 0.00 3.00; C2 1.17 -1.70 5.55; H3 1.04 -1.76 6.64; H4 2.26 -1.73 5.34; H5 0.75 -2.62 5.12; N6 0.52 -0.56 4.97; C7 0.58 0.67 5.52; C8 1.10 0.90 6.92; H9 2.19 0.77 6.95; H10 0.66 0.17 7.63; H11 0.87 1.91 7.27; N12 0.18 1.61 4.69; C13 0.14 3.01 5.07; H14 -0.60 3.22 5.86; H15 -0.14 3.60 4.19; H16 1.12 3.39 5.42; C17 -2.62 -1.34 4.27; H18 -3.23 -0.93 5.10; H19 -1.82 -1.94 4.70; H20 -3.26 -1.99 3.66; N21 -2.04 -0.28 3.47; C22 -2.76 0.65 2.94; C23 -4.22 0.77 3.26; H24 -4.38 1.09 4.30; H25 -4.73 -0.20 3.13; H26 -4.70 1.49 2.59; N27 -2.12 1.59 2.13; C28 -2.44 2.93 2.58; H29 -2.43 3.00 3.69; H30 -3.45 3.28 2.24; H31 -1.72 3.65 2.17; C32 1.49 0.75 2.34; O33 2.32 1.53 1.90; C34 -0.41 -1.37 1.74; O35 -1.31 -2.30 1.78; Al(s) 0.24 -0.58 -0.05; Al(s) -1.91 1.51 0.11; Al(s) 2.35 1.61 -0.11; Al(s) -1.84 -2.63 -0.04; N(l) -6.89 1.67 1.91; H(l) 0.74 -3.23 2.98; C(l) 1.81 5.03 2.71"}}, "notes": ["On the clean face, the saddle's mode hardly changes the reacting Ru–N distance, so it's mainly another motion, such as a turn, a slide or an approach to the slab.", "In RPBE the reactant lies above the free molecule at this structure, so barriers and rates from that state mean little there."], "doubts": ["The barrier to getting through the layer from the gas has no estimate here, and may be what limits this step."], "run_times": ["a search for a fragment's layers with the learned potential PET-MAD (246 atoms): 6,100 s on 16 vCPUs (AMD EPYC).", "anneals by molecular dynamics, and relaxations with a learned potential, and not DFT (171 atoms): 100 s on one shared H100.", "relaxations with a learned potential, and not DFT (171 atoms): 1 s on one shared H100.", "rev-vdW-DF2 relaxation of a slab in our DFT code, 4 runs (171 atoms): 250 to 649 s each on 16 vCPUs (AMD EPYC).", "rev-vdW-DF2 single point on a slab in our DFT code, with a search for lower electronic states, 2 runs (171 atoms): 168 to 343 s each on 16 vCPUs (AMD EPYC, Intel Xeon).", "a search for a fragment's poses with the learned potential PET-MAD (161 atoms): 1,604 s on 16 vCPUs (AMD EPYC).", "a search for a step's saddles with the learned potential PET-MAD, 3 runs (161 to 206 atoms): 4,122 to 12,714 s each on 16 vCPUs (AMD EPYC, Intel Xeon).", "a search for a fragment's poses among spectators with the learned potential PET-MAD (206 atoms): 1,252 s on 16 vCPUs (AMD EPYC).", "rev-vdW-DF2 search for a saddle and its ends in our DFT code, with the learned potential PET-MAD choosing the steps (206 atoms): 25,397 s on 16 vCPUs (Intel Xeon).", "r²SCAN+rVV10 single point on a slab in our DFT code, with a search for lower electronic states (171 atoms): 365 s on 16 vCPUs (AMD EPYC).", "optB88-vdW single point on a slab in our DFT code, with a search for lower electronic states (171 atoms): 138 s on 16 vCPUs (AMD EPYC).", "RPBE single point on a slab in our DFT code, with a search for lower electronic states (171 atoms): 98 s on 16 vCPUs (AMD EPYC).", "rev-vdW-DF2 single point on a slab in our DFT code, with a search for lower electronic states (206 atoms): 605 s on 32 vCPUs (Intel Xeon).", "r²SCAN+rVV10 single point on a slab in our DFT code, with a search for lower electronic states (206 atoms): 278 s on 32 vCPUs (Intel Xeon).", "optB88-vdW single point on a slab in our DFT code, with a search for lower electronic states (206 atoms): 144 s on 32 vCPUs (Intel Xeon).", "RPBE single point on a slab in our DFT code, with a search for lower electronic states (206 atoms): 93 s on 32 vCPUs (Intel Xeon).", "rev-vdW-DF2 force constants of an adsorbate by finite differences in our DFT code, 6 runs (206 atoms): 1,830 to 4,651 s each on 16 vCPUs (Intel Xeon)."]}